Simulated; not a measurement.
{"formula": "Ca3ZnCoO6", "space_group": "C2/c", "property": "refractive index and optical absorption", "method": {"name": "r²SCAN+U by independent particles, moved to HSE06's gap, without excitons, local fields, phonons or spin–orbit coupling", "program": "dft", "known_error": "We have no test on magnets, and in our tests on 54 other crystals with direct gaps over 1.2 eV, it missed the refractive index measured below the gap by 3% on average."}, "notes": ["In a magnet one shift for all transitions is crude, and those within an ion's own shell, which colour many such crystals, are missing.", "The onsets share the error of HSE06's gap. In our tests on 44 magnetic insulators of 3d metals, HSE06 missed the measured gap, mostly an edge of absorption, by 0.7 eV on average, and was usually too wide.", "Coordinates of k are in the reciprocal axes of the conventional cell.", "The remaining notes are on the crystal's structure and ground state.", "The crystal's structure is within 0.1 Å of space group R-3c.", "In our tests on oxides, the gap in r²SCAN with a U missed measured ones by 0.5 eV on average, and was about as often too wide as too narrow.", "r²SCAN+U can choose the wrong magnetic order, or give one to a crystal that really has none.", "With a U, an order of the d orbitals can distort a crystal far more than it really does."], "values": {"refractive_index_at_long_wavelengths": 2.15, "electronic_permittivity": 4.61, "refractive_index_at_589_nm": 2.26, "refractive_index_at_589_nm_by_polarisation": {"at 23° from c": 2.2, "along b": 2.25, "at 25° from a": 2.34}, "birefringence_at_long_wavelengths": 0.106, "birefringence_at_589_nm": 0.14, "abbe_number": 11, "onset_of_direct_absorption_at_1_per_μm_eV": 2.94, "onset_above_band_gap_eV": 0.14, "onset_of_direct_absorption_at_10_per_μm_eV": 3.24, "direct_absorption_at_589_nm_per_μm": 0, "efficiency_of_an_ideal_solar_cell_0.5_μm_thick_by_direct_absorption_percent": 5.1}, "structure": {"cell": {"a": 8.734, "b": 9.015, "c": 6.344, "beta": 92.37}, "sites": [["Ca", "4e", 0, 0.1152, 0.25], ["Ca", "8f", 0.1832, 0.4322, 0.3848], ["Zn", "4e", 0, 0.7474, 0.25], ["Co", "4c", 0.25, 0.25, 0], ["O", "8f", 0.0677, 0.3517, 0.0486], ["O", "8f", 0.1301, 0.0852, 0.9197], ["O", "8f", 0.2294, 0.3152, 0.7141]], "relaxed_in": "r²SCAN+U (U = 2.3 eV on Co)", "starting_structure": "a guess, made by putting other elements into another crystal's structure, and relaxing or resizing it with learned potentials"}, "ground_state": {"method": "r²SCAN+U", "program": "dft", "energy_above_hull_meV_per_atom": 3, "magnetic_order": "antiferromagnetic"}, "notes_on_the_results": {"notes": ["Every transition is moved up by 1.26 eV, which makes the least direct gap 2.90 eV, as in HSE06. The band gap in HSE06 is 2.80 eV, and without phonons nothing is absorbed between the two.", "The transition across r²SCAN+U's least direct gap, at the zone-boundary point k = (0.5, 0.5, −0.5), is forbidden or nearly so: its Kane energy 2|p|²/m is under 0.01 eV. No transition at that point up to 3.0 eV higher has a mean Kane energy of 1 eV.", "Some polarisation reaches 1 per μm at 2.93 eV, and at 3.09 eV all of them do, a spread of 0.16 eV. The first polarisation lies at 42° from a and the last at 37° from c, 87° apart.", "Up to 10 eV, the mean ε₂, smoothed, has peaks of 4.3 at 4.4 eV, 3.5 at 6.6 eV and 3.6 at 7.8 eV.", "Sunlight (AM1.5G) offers 3.1 mA/cm² above the band gap of 2.80 eV, of which a film 500 nm thick on a mirror, with no reflection at its front, absorbs 2.2 by direct transitions. With only the radiative loss of a perfect absorber with that gap, a film's efficiency would be 5.1%.", "The remaining notes are on the crystal's structure and ground state.", "The crystal's relaxation began in space group R-3c with 22 atoms in the primitive cell, and didn't keep that symmetry."]}, "run_times": {"this_property": ["HSE06 single point with band energies (22 atoms, 30 k-points, bands at 8 k-points, spin-polarised): 1.7 min on 16 vCPUs (AMD EPYC).", "r²SCAN+U single point with independent-particle optics, 2 runs (22 atoms, 150 k-points, spin-polarised): 2.2 min (1 k-point for the optics, 70 empty bands) and 23 min (98 empty bands) on 16 vCPUs (AMD EPYC).", "Together these used 7.1 vCPU-hours."]}}